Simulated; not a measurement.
{"fragment": "SiI3OCH(CH3)2", "formula": "SiC3H7OI3", "face": "C49-TiSi₂(021)", "about": "Part of a network of reactions for the thermal atomic layer deposition of TiSi2 on itself. The slab was cut from the crystal at rev-vdW-DF2's lattice (a = 3.537, b = 13.585, c = 3.572 Å), and is 8.6 Å thick, with its lowest 56% of atoms held and Si outermost. In rev-vdW-DF2 it had the lowest surface energy, by only 0.1%, of 34 endings of 9 low-index faces that aren't polar, each in its smallest cell, at chemical potentials midway between those of the film's equilibria with its two neighbouring solids. In rev-vdW-DF2's tests of this slab with Cl, CO and an adatom, a finer k-mesh than the energies' moved an energy of adsorption by up to 0.010 eV (0.7%), a wider cell (where the site was the same) by 0.01 eV (0.8%), and more held layers by 0.04 eV (3.3%), where the percentages are of those energies' mean size. By rev-vdW-DF2's static energies this ending would take up more Si even at the film's Si-poor limit, so a lone fragment here binds to a face that would probably be partly covered. The solid TiSi2 of a cycle's reactions is the usual form, against which this one's static energy is -0.015 eV an atom in rev-vdW-DF2. The film is taken to be this form of the crystal, though it may grow in another, or be amorphous.", "method": "Plane-wave PAW DFT. rev-vdW-DF2 made the structures and vibrations, from starts that learned potentials proposed, and r²SCAN+rVV10, optB88-vdW and RPBE are single points on those structures. optB88-vdW is close kin to rev-vdW-DF2, so their agreement shows little, and RPBE has no dispersion, so it binds large fragments too weakly. A star marks what is adsorbed. Each fragment is alone in its cell on a clean face, where a film that grows is crowded and rough. Energies are electronic, with no zero-point energy unless they say so. The slab is Ti30Si60, with its lowest 50 atoms held, in a cell of 1.36 nm² by 27.5 Å, with a dipole correction. Its k-mesh is 2×2 shifted for structures and 3×3 for energies, which are extrapolated from a Gaussian smearing of 0.2 eV. Each energy had a search for lower electronic states. rev-vdW-DF2's also tested for a magnet, and the other methods have spin only where it found one. Free molecules and solids were relaxed in rev-vdW-DF2 too, in cells and meshes of their own, and each method has one cutoff for them and the slab. Atoms count as bonded within 1.22 times the sum of their covalent radii plus 0.1 Å, and hollows of different stacking aren't told apart. Wavenumbers are with the slab held still, so by the reduced mass the stretch of a bond to one of its atoms is too low, by up to about half where that atom is much the lighter.", "search": "The learned potential PET-MAD relaxed 112 starts, which were made by bringing the free molecule down onto the face, so a form that lies behind a barrier isn't among them. It then tried 96 changes to the lowest. Another learned potential relaxed 144 more starts. DFT relaxed 5 of the proposed structures.", "known_errors": ["Against 9 binding energies of H, O and small molecules on Ru, Rh and Ir, derived from measurements, the mean absolute error was 0.33 eV (29% of the mean size) in rev-vdW-DF2, 0.49 (43%) in r²SCAN+rVV10, 0.33 (29%) in optB88-vdW and 0.29 (25%) in RPBE. In rev-vdW-DF2, all of them were too strong. RPBE's error is mostly that of NH₃ and two alkanes, which it binds too weakly or not at all. In rev-vdW-DF2, 7 differences between them of over 0.2 eV (0.61 on average) were 25% off, and 100% had the right sign. So rev-vdW-DF2 missed our pass mark (0.2 eV and 25%, with differences under 50% off and 85% right in sign). Trends between faces are barely tested. No measured case had a halogen, a precursor or a large ligand, or was on Mo or a compound.", "A random 75 early fragments were searched again, about three times as hard and from another seed. In rev-vdW-DF2 that found a state over 0.1 eV lower (3% of a mean formation energy) in 6 of them, by at most 0.8 eV. The larger ones among them had had about 50 to 65 starts on PET-MAD, where later ones have 112."], "adsorption_energy_eV": {"reaction": "SiI3OCH(CH3)2(g) → SiI3OCH(CH3)2*", "rev-vdW-DF2": -0.81, "r²SCAN+rVV10": -0.7, "optB88-vdW": -0.92, "RPBE": 0.45, "range": "1.37 eV, 190% of their mean size (0.22 eV without RPBE)", "signs": "differ, but only by RPBE's"}, "formation_energy_eV": {"reaction": "3 CH4(g) + H2O(g) + SiH4(g) + 3 HI(g) → SiI3OCH(CH3)2* + 7 H2(g)", "rev-vdW-DF2": -1.64, "r²SCAN+rVV10": -1.42, "optB88-vdW": -1.9, "RPBE": 0.62, "range": "2.52 eV, 181% of their mean size (0.48 eV without RPBE)", "signs": "differ, but only by RPBE's"}, "desorption": {"about": "Whole, by detailed balance with an ideal gas, assuming that every collision sticks with no barrier, on 15 sites a nm². It may react sooner. The adsorbate's atoms vibrate harmonically on a rigid slab, with imaginary modes and those under 50 cm⁻¹ raised to that, which understates the entropy of what is loosely bound.", "°C": [200, 300, 400], "rev-vdW-DF2_zero_point_change_on_adsorbing_eV": -0.0, "free_energy_of_adsorption_at_10_Pa_eV": {"rev-vdW-DF2": [0.61, 0.89, 1.17], "r²SCAN+rVV10": [0.72, 1.0, 1.28], "optB88-vdW": [0.49, 0.77, 1.05]}, "log10_rate_constant_per_s": {"rev-vdW-DF2": [10.1, 11.4, 12.3], "r²SCAN+rVV10": [11.2, 12.3, 13.1], "optB88-vdW": [8.8, 10.3, 11.4], "range": [2.4, 2.0, 1.7]}, "unbound_at_this_structure_or_too_weakly_bound_for_a_rate_in": ["RPBE"]}, "in_rev-vdW-DF2": {"bonded": "I to 1 Si and 1 Ti", "bonds_to_the_slab_Å": {"I14–Si(s)": [2.96], "I14–Ti(s)": [2.98]}, "own_bonds_Å": {"C1–C5": 1.52, "C5–C7": 1.52, "C5–O11": 1.47, "O11–Si12": 1.63, "Si12–I13": 2.52, "Si12–I14": 2.62, "Si12–I15": 2.48}, "bader_charge_e": -0.16, "bader_charges_e": {"C1": 0.03, "C5": 0.45, "C7": 0.02, "O11": -1.35, "Si12": 1.75, "I13": -0.39, "I14": -0.27, "I15": -0.44}, "work_function_eV": {"clean": 4.95, "with_it": 4.56}, "d_band_centre_of_the_bonded_atoms_when_clean_eV": 1.01, "largest_move_of_a_slab_atom_Å": 0.21, "wavenumbers_cm-1": "13 15 20 31 35 46 52 60 66 75 83 93 120 151 212 225 273 332 341 386 416 450 679 870 908 915 970 1078 1126 1158 1320 1325 1354 1367 1424 1427 1438 1449 2925 2936 2942 3003 3011 3020 3022", "poses_and_their_eV_above_it_on_the_structures_mesh": [["I to 1 Si and 1 Ti", 0.0], ["I to 1 Si and 1 Ti", 0.03], ["no bond to the slab", 0.07], ["no bond to the slab", 0.09]], "structure_Å": "C1 0.00 0.00 3.32; H2 -0.05 0.93 3.91; H3 0.22 0.27 2.27; H4 -0.98 -0.49 3.36; C5 1.09 -0.91 3.87; H6 0.86 -1.16 4.92; C7 2.48 -0.31 3.76; H8 2.51 0.65 4.30; H9 3.24 -0.98 4.18; H10 2.73 -0.12 2.70; O11 1.03 -2.16 3.10; Si12 1.42 -3.68 3.54; I13 3.88 -4.08 3.18; I14 0.12 -5.29 1.93; I15 0.89 -4.08 5.93; Ti(s) 0.73 -4.65 -0.91; Si(s) -1.07 -6.71 -0.38"}, "run_times": ["a search for a fragment's poses with the learned potential PET-MAD (105 atoms): 702 s on 16 vCPUs (AMD EPYC).", "relaxations with a learned potential, and not DFT (105 atoms): 25 s on one shared H100.", "rev-vdW-DF2 relaxation of a slab, 6 runs (90 to 105 atoms): 52 to 445 s each on 16 vCPUs (AMD EPYC, Intel Xeon).", "rev-vdW-DF2 single point on a slab, with a search for lower electronic states, 3 runs (90 to 105 atoms): 22 to 1,301 s each on 16 vCPUs (AMD EPYC, Intel Xeon).", "r²SCAN+rVV10 single point on a slab, with a search for lower electronic states, 2 runs (90 to 105 atoms): 124 to 387 s each on 16 vCPUs (AMD EPYC, Intel Xeon).", "optB88-vdW single point on a slab, with a search for lower electronic states, 2 runs (90 to 105 atoms): 68 to 142 s each on 16 vCPUs (Intel Xeon).", "RPBE single point on a slab, with a search for lower electronic states, 2 runs (90 to 105 atoms): 38 to 95 s each on 16 vCPUs (AMD EPYC, Intel Xeon).", "rev-vdW-DF2 force constants of an adsorbate by finite differences in the DFT code, 3 runs (105 atoms): 695 to 1,024 s each on 16 vCPUs (AMD EPYC, Intel Xeon)."]}